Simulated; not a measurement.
{"material": "amorphous SiO₂/largely crystalline HfO₂ with an oxide layer of 50% Bi and 50% Ca", "family": "dipole layers between amorphous silica and largely crystalline hafnia", "design": {"dopant": "Ca", "codopant": "Bi", "share": 50}, "added_cations_1e14_per_cm2": {"Bi": 3.63, "Ca": 3.63}, "method": "Learned potentials made this structure. NEP89 quenched the two films, and PET-MAD relaxed them, and then, with every mass set to 25 u, melted the middle of the stack at 5000 K, held it at 3200 K for 4.5 ps, cooled it to 1400 K in 9 ps and then to 100 K, and relaxed it. r²SCAN at 500 eV (PAW, Γ point, dipole correction) then relaxed it for up to 12 steps, towards 0.12 eV/Å. Atoms tagged 0 stayed where the potentials put them, and those tagged 2 moved as one body. The undoped stacks' and crystalline oxides' values were calculated beforehand in the DFT code, with the same PAW files. A threshold shift is the vacuum step of a blank, which is the same stack with a layer of HfO₂, less this stack's.", "check_against_measurements": "This method missed its check: for six elements, differences between mean shifts were 0.32 V off, where 0.25 was allowed and predicting no change gives 0.44. That supports a large change's direction, and not its size. The other quantities are unchecked. No measured shift was compared for Bi. No measured shift was compared for Ca.", "limits": "There is no silicon channel, gate metal or fixed charge, and the layer was put at the interface by hand. The potentials have no explicit long-range electrostatics. PET-MAD's energies favour large dipoles more than r²SCAN's do, so it probably exaggerates differences between layers. The slab's free faces can set its gap. The melt's height is fixed by an assumed volume for each oxide, which the added thickness mostly repeats.", "note": "This is one small glass. Its step scatters from glass to glass by 0.6 to 1.2 V, depending on the layer, so only the mean of many is a prediction. A state's shares are as the DFT code divides it among the atoms, and another division would give other shares.", "zero_of_the_shifts": "The blank only adds HfO₂ to HfO₂, which should shift nothing, yet its vacuum step lies 0.26 ± 0.05 V from that of the stack with no layer, for an unknown cause. So the zero of these shifts is unsure by about that much, and those from the blank were mostly more negative than the measured ones.", "threshold_shift_of_all_cells_V": {"mean": -0.897, "standard_error": 0.081, "cells": 127, "mean_from_the_stack_with_no_layer": -0.626}, "r2SCAN": {"vacuum_step_hafnia_less_silica_eV": 0.181, "slab_gap_eV": 3.448, "highest_filled_state_shares": {"O": 0.95, "Si": 0.0, "Hf": 0.05, "Bi": 0.0, "Ca": 0.0}, "lowest_empty_state_shares": {"O": 0.45, "Si": 0.02, "Hf": 0.03, "Bi": 0.46, "Ca": 0.04}, "threshold_shift_V": -0.955, "largest_force_left_eV_per_angstrom": 0.101, "dopants": {"Bi": {"effective_coordination_number": 3.23, "oxygen_bond_angstrom": 2.147, "share_of_its_oxygens_on_Si": 0.46, "share_of_its_oxygens_on_Hf": 0.38}, "Ca": {"effective_coordination_number": 4.61, "oxygen_bond_angstrom": 2.352, "share_of_its_oxygens_on_Si": 0.47, "share_of_its_oxygens_on_Hf": 0.47}}, "Si_O_Si_bridges": 44, "oxygens_on_one_Si": 8, "O_O_bonds": 0}, "structure_from_the_learned_potentials": {"cell_angstrom": [10.5, 10.5, 29.0], "elements": "O O O O O O Si O O O O Si O Si O O O O O O Si Si O O O Si O O Si Si O O Si O O O Si Si O O O Si O Si O Si O O O O O Si Si Si O O Si Si O Si O Si O Si O O O Si O O O Si O O O Hf O O O Hf Hf Hf O O O Hf Hf O O O O O O O O O O O Hf O O Hf O Hf O Hf O O Hf Hf O O Hf O O Hf Hf Hf O O O O O Hf Hf Hf O O O O O O Hf O O O Hf Hf O O Hf Hf O O O Bi Ca Ca Ca O O Bi Ca Bi O Bi O O O O O O", "tags": "100011010110110101000100011010111101001101001011100110001101101100100010121122221211212212122221111112212112212121122112222121111212211211122212111111111111111111", "positions_angstrom": [[10.484, 4.421, 12.758], [0.661, 9.747, 8.134], [6.392, 0.08, 5.87], [7.056, 6.276, 7.759], [9.265, 1.19, 11.772], [6.552, 4.37, 9.548], [3.548, 4.322, 8.381], [0.327, 6.182, 15.795], [1.014, 5.761, 5.511], [2.423, 8.59, 10.106], [8.859, 6.921, 12.552], [2.032, 4.522, 5.81], [4.174, 7.033, 11.463], [6.522, 9.285, 9.929], [0.21, 8.219, 6.016], [8.609, 2.078, 9.417], [8.786, 9.761, 6.859], [3.566, 5.45, 9.504], [6.623, 9.384, 8.284], [3.448, 2.837, 9.028], [7.683, 5.137, 8.69], [3.744, 8.594, 11.132], [4.848, 4.446, 7.412], [6.923, 8.059, 5.934], [3.56, 4.6, 5.158], [10.336, 6.0, 9.5], [4.775, 4.299, 11.51], [0.083, 6.417, 7.923], [1.722, 9.861, 9.367], [8.781, 2.547, 7.884], [7.149, 7.986, 10.738], [2.341, 5.266, 11.873], [0.601, 7.549, 14.981], [6.5, 7.582, 13.37], [0.452, 0.403, 5.756], [1.659, 2.783, 11.696], [10.4, 6.648, 6.313], [6.131, 1.59, 6.437], [0.568, 4.639, 10.025], [9.895, 9.181, 11.908], [1.228, 3.154, 5.361], [1.052, 4.269, 11.567], [7.602, 1.926, 6.996], [0.953, 1.858, 6.322], [0.219, 7.121, 10.615], [5.069, 4.354, 5.805], [8.738, 5.803, 9.702], [4.952, 9.253, 10.261], [7.023, 2.702, 11.483], [2.431, 1.623, 6.932], [10.278, 2.245, 7.376], [0.046, 0.153, 11.833], [7.995, 1.53, 10.804], [3.51, 1.493, 8.124], [5.62, 2.829, 5.485], [5.017, 1.381, 7.59], [7.301, 7.043, 12.095], [6.37, 4.176, 11.146], [8.871, 6.285, 5.826], [3.72, 5.516, 11.107], [0.985, 0.268, 10.498], [7.275, 6.494, 6.168], [6.998, 5.438, 11.904], [10.242, 7.612, 12.092], [2.263, 4.556, 7.422], [8.531, 4.134, 7.752], [7.146, 0.173, 10.544], [10.399, 9.663, 6.689], [6.222, 5.468, 5.413], [3.064, 0.186, 8.933], [3.51, 9.51, 12.419], [7.186, 9.444, 6.748], [8.714, 7.064, 17.943], [4.012, 10.273, 23.829], [3.912, 5.16, 16.115], [9.346, 7.825, 19.612], [9.248, 2.626, 21.828], [7.508, 7.833, 23.784], [7.514, 10.276, 23.832], [5.76, 3.874, 23.412], [5.853, 2.915, 19.677], [7.511, 1.216, 22.307], [0.518, 0.203, 16.5], [4.148, 1.401, 20.169], [4.01, 2.58, 23.779], [0.341, 0.238, 18.508], [4.014, 6.46, 22.306], [9.261, 0.096, 22.018], [4.034, 3.92, 19.835], [4.009, 5.023, 23.837], [0.798, 8.839, 18.992], [2.254, 2.62, 21.826], [0.515, 5.02, 23.842], [9.256, 7.874, 21.826], [5.763, 0.097, 22.014], [7.513, 1.555, 20.171], [2.201, 6.213, 18.13], [7.557, 4.113, 19.709], [2.354, 2.654, 19.642], [7.47, 6.951, 20.177], [0.7, 3.865, 19.394], [5.764, 9.125, 23.404], [5.757, 2.624, 21.824], [4.079, 5.23, 18.215], [7.51, 5.025, 23.841], [9.319, 3.025, 19.626], [4.829, 8.048, 15.534], [0.505, 2.578, 23.782], [9.258, 3.875, 23.416], [5.619, 7.82, 19.686], [5.763, 5.344, 22.022], [3.704, 8.855, 19.215], [7.511, 6.463, 22.312], [4.019, 6.531, 20.144], [5.707, 6.637, 18.092], [2.265, 9.122, 23.404], [0.515, 6.457, 22.309], [7.557, 0.418, 18.372], [2.644, 3.585, 17.748], [2.27, 7.869, 21.82], [7.504, 2.582, 23.784], [4.018, 7.831, 23.777], [9.263, 5.348, 22.029], [2.175, 7.544, 19.636], [4.011, 1.211, 22.304], [0.815, 4.714, 17.42], [0.413, 6.633, 20.232], [6.116, 9.558, 18.865], [8.993, 9.75, 19.208], [0.52, 7.828, 23.776], [2.272, 0.929, 18.537], [2.263, 5.342, 22.019], [9.262, 9.127, 23.409], [0.437, 1.474, 20.202], [9.26, 1.65, 18.162], [0.513, 10.269, 23.835], [7.53, 5.426, 17.959], [4.235, 0.152, 18.462], [5.758, 4.081, 17.88], [2.259, 0.094, 22.016], [0.51, 1.21, 22.309], [2.261, 3.874, 23.412], [7.83, 10.292, 16.486], [5.764, 7.873, 21.82], [9.801, 8.512, 15.116], [3.654, 6.595, 14.672], [4.248, 2.658, 16.213], [9.336, 4.967, 14.646], [3.172, 1.234, 11.903], [2.1, 8.046, 15.351], [0.991, 0.363, 13.114], [9.436, 0.077, 15.213], [3.157, 9.999, 14.817], [1.162, 2.491, 14.038], [7.431, 5.669, 15.874], [6.94, 7.771, 15.521], [4.074, 0.414, 16.554], [0.745, 7.295, 13.319], [5.821, 1.56, 18.148], [9.313, 4.408, 17.881], [0.473, 3.594, 15.838], [3.213, 1.931, 14.172]]}, "structure_after_r2SCAN": {"cell_angstrom": [10.5, 10.5, 29.0], "elements": "O O O O O O Si O O O O Si O Si O O O O O O Si Si O O O Si O O Si Si O O Si O O O Si Si O O O Si O Si O Si O O O O O Si Si Si O O Si Si O Si O Si O Si O O O Si O O O Si O O O Hf O O O Hf Hf Hf O O O Hf Hf O O O O O O O O O O O Hf O O Hf O Hf O Hf O O Hf Hf O O Hf O O Hf Hf Hf O O O O O Hf Hf Hf O O O O O O Hf O O O Hf Hf O O Hf Hf O O O Bi Ca Ca Ca O O Bi Ca Bi O Bi O O O O O O", "tags": "100011010110110101000100011010111101001101001011100110001101101100100010121122221211212212122221111112212112212121122112222121111212211211122212111111111111111111", "positions_angstrom": [[10.417, 4.583, 12.696], [0.661, 9.747, 8.134], [6.392, 0.08, 5.87], [7.056, 6.276, 7.759], [9.234, 1.288, 11.735], [6.535, 4.394, 9.545], [3.548, 4.322, 8.381], [0.131, 6.568, 15.624], [1.014, 5.761, 5.511], [2.394, 8.594, 10.073], [8.804, 7.027, 12.511], [2.032, 4.522, 5.81], [4.115, 7.082, 11.432], [6.501, 9.321, 9.916], [0.21, 8.219, 6.016], [8.573, 2.092, 9.404], [8.786, 9.761, 6.859], [3.57, 5.466, 9.485], [6.623, 9.384, 8.284], [3.448, 2.837, 9.028], [7.683, 5.137, 8.69], [3.711, 8.655, 11.095], [4.848, 4.446, 7.412], [6.923, 8.059, 5.934], [3.56, 4.6, 5.158], [10.302, 6.053, 9.485], [4.753, 4.352, 11.506], [0.083, 6.417, 7.923], [1.713, 9.878, 9.359], [8.781, 2.547, 7.884], [7.164, 8.01, 10.64], [2.309, 5.262, 11.839], [0.43, 7.923, 14.825], [6.386, 7.76, 13.213], [0.452, 0.403, 5.756], [1.412, 2.807, 11.57], [10.4, 6.648, 6.313], [6.131, 1.59, 6.437], [0.561, 4.717, 9.966], [9.76, 9.305, 11.72], [1.228, 3.154, 5.361], [0.974, 4.334, 11.514], [7.602, 1.926, 6.996], [0.953, 1.858, 6.322], [0.161, 7.216, 10.549], [5.069, 4.354, 5.805], [8.716, 5.819, 9.704], [4.935, 9.255, 10.216], [6.996, 2.757, 11.484], [2.431, 1.623, 6.932], [10.278, 2.245, 7.376], [0.006, 0.237, 11.756], [7.945, 1.578, 10.793], [3.51, 1.493, 8.124], [5.62, 2.829, 5.485], [5.017, 1.381, 7.59], [7.244, 7.131, 12.039], [6.346, 4.235, 11.146], [8.871, 6.285, 5.826], [3.685, 5.554, 11.092], [0.972, 0.332, 10.438], [7.275, 6.494, 6.168], [6.97, 5.508, 11.896], [10.147, 7.76, 11.986], [2.263, 4.556, 7.422], [8.531, 4.134, 7.752], [7.084, 0.227, 10.54], [10.399, 9.663, 6.689], [6.222, 5.468, 5.413], [3.064, 0.186, 8.933], [3.448, 9.628, 12.326], [7.186, 9.444, 6.748], [8.511, 7.634, 17.566], [3.817, 10.805, 23.442], [3.8, 5.602, 15.801], [9.166, 8.382, 19.225], [9.054, 3.158, 21.441], [7.314, 8.364, 23.397], [7.319, 10.807, 23.445], [5.565, 4.406, 23.025], [5.671, 3.435, 19.331], [7.316, 1.747, 21.92], [0.274, 0.746, 16.048], [3.959, 1.923, 19.792], [3.815, 3.112, 23.392], [0.154, 0.767, 18.09], [3.82, 6.992, 21.919], [9.066, 0.628, 21.631], [3.849, 4.44, 19.506], [3.814, 5.555, 23.45], [0.613, 9.357, 18.533], [2.06, 3.152, 21.44], [0.32, 5.552, 23.455], [9.062, 8.406, 21.439], [5.568, 0.629, 21.628], [7.329, 2.066, 19.79], [2.038, 6.713, 17.786], [7.389, 4.616, 19.426], [2.18, 3.148, 19.286], [7.281, 7.429, 19.765], [0.534, 4.374, 19.103], [5.569, 9.657, 23.017], [5.562, 3.155, 21.437], [3.915, 5.748, 17.9], [7.315, 5.556, 23.454], [9.142, 3.522, 19.276], [4.605, 8.512, 15.23], [0.31, 3.11, 23.395], [9.064, 4.406, 23.029], [5.425, 8.357, 19.309], [5.568, 5.876, 21.635], [3.53, 9.372, 18.837], [7.316, 6.995, 21.925], [3.836, 7.061, 19.753], [5.531, 7.203, 17.694], [2.07, 9.654, 23.018], [0.32, 6.989, 21.922], [7.369, 0.958, 17.998], [2.492, 4.091, 17.43], [2.076, 8.401, 21.433], [7.309, 3.113, 23.398], [3.824, 8.362, 23.39], [9.068, 5.879, 21.642], [1.981, 8.086, 19.251], [3.816, 1.743, 21.917], [0.671, 5.201, 17.163], [0.222, 7.181, 19.835], [5.942, 10.104, 18.537], [8.827, 10.302, 18.818], [0.325, 8.36, 23.389], [2.085, 1.44, 18.137], [2.068, 5.874, 21.632], [9.067, 9.658, 23.022], [0.24, 1.968, 19.802], [9.067, 2.183, 17.762], [0.318, 10.801, 23.448], [7.367, 5.946, 17.748], [4.067, 0.666, 18.116], [5.615, 4.64, 17.61], [2.064, 0.626, 21.629], [0.315, 1.742, 21.922], [2.066, 4.405, 23.025], [7.592, 10.773, 16.127], [5.569, 8.404, 21.433], [9.586, 8.823, 14.891], [3.434, 7.051, 14.402], [4.066, 3.161, 15.894], [9.149, 5.316, 14.509], [2.975, 1.385, 11.849], [1.888, 8.461, 15.249], [0.938, 0.4, 13.037], [9.163, 0.36, 14.808], [2.953, 10.338, 14.661], [0.842, 2.678, 14.014], [7.255, 6.064, 15.651], [6.708, 8.136, 15.376], [3.948, 0.898, 16.22], [0.686, 7.569, 13.197], [5.64, 2.109, 17.766], [9.143, 4.934, 17.595], [0.352, 4.006, 15.613], [2.914, 2.312, 14.006]]}, "run_times": ["melt and quench of 2 cells with the learned potential PET-MAD, 64 runs (162 atoms): 3,067 to 6,773 s each on 4 vCPUs (AMD EPYC, Intel Xeon).", "r²SCAN relaxation, 128 runs (162 atoms): 112 to 903 s each on 16 vCPUs (AMD EPYC, Intel Xeon).", "HSE06 single point, 4 runs (162 atoms): 463 to 796 s each on 16 vCPUs (AMD EPYC)."]}